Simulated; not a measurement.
{"title": "The residual resistivity of CuAl2 (θ phase) with a long-range order of -0.01", "composition, at.%": {"Cu": 33.3, "Al": 66.7}, "the perfect crystal": "CuAl2 (θ phase), I4/mcm (140)", "series": ["The residual resistivity of CuAl2 (θ phase) as it loses its order", "The residual resistivity of aluminides with a long-range order of about 0"], "method": "The Kubo–Greenwood formula, summed by our own script on the levels and velocities of plane-wave PAW DFT in VASP 6.6.1, in r²SCAN, PBEsol and LDA, all on structures that PBEsol relaxed at 400 eV on 2×2×2 k-points. Each method has one self-consistent run on each cell, on 8 other inequivalent k-points, at 400 eV, with a Gaussian smearing of 0.1 eV and the PBE PAW datasets Al and Cu. The runs have no spin, and no moments were tried. A periodic cell conducts perfectly by itself, so each one's conductivity, as a mean over directions, was summed with an added scattering rate η of 0.1 to 0.5 eV (a Lorentzian's half width), and fitted to 1/(ρ + aη) + cη. The result is the cells' mean ρ, and the extrapolation is our own. The atoms are at rest, so it leaves out phonons, as well as grain boundaries, surfaces, spin–orbit coupling and localisation beyond the cell.", "structures found by": "Three supercells of different shapes each had 70 Cu and 140 Al sites. In each, 47 random atoms of each element swapped places. The long-range order is 1 less the shares of each element's sites that hold the other, so that 0 is random. Each cell was shaken and relaxed on the learned potential PET-MAD, and PBEsol then relaxed its atoms and its cell. The disorder is frozen in, and wasn't annealed. We didn't calculate whether the crystal would hold so much, or would hold it in this form, so a real film may instead have other defects, clusters or a second phase.", "our tests": "We compared about 680 of our results with about 3 defects for each 100 sites, in PBEsol, with the dilute limit by another method and program, which they needn't match exactly. In hosts with ample carriers, about 530 defects with no spin gave a median of 0.99 times that limit, with four fifths between 0.78 and 1.22 times, and all between 0.3 and 2.5. Another 70 weak scatterers, whose limit is under 5 µΩ·cm, gave 0.8 to 2.3 times, and 34 that were run with spin 0.2 to 1.9. In semimetals and other hosts with few carriers, 46 gave 0.1 to 3.3 times. That leaves out the cases that we call unresolved and ten whose guests lay in another place, and no larger amount was compared. The functionals share these errors, so their spread is no bound on them.", "lab check": "This method narrowly passed its lab check on crystals. r²SCAN (or PBEsol, for three with moments) was off by a factor of 1.32 on average, where our limit for passing is 1.35, against the measured residual resistivities of 21 crystals with 2 to 26% of vacancies or solutes. It gave 0.6 to 1.3 times the measured value, but 3.5 times for one nitride whose perfect crystal is unstable. It put in the right order all ten pairs that differ only in amount, and whose measured values differ by over 20%. None had interstitials or exchanged atoms, and none was of NiAl, TiN, Ru, Mo, Rh or Ir.", "doubts": ["Some of these results are doubtful; see the notes after them."], "results": {"r²SCAN": {"the residual resistivity, in µΩ·cm": 48.2, "the same from each cell alone, µΩ·cm": [52.6, 50.3, 41.7], "the same from η of 0.2 to 0.6 eV, µΩ·cm": 51.2, "states at the Fermi level, per eV and atom": 0.31, "the perfect crystal's states there": 0.29, "energy over the perfect crystal, eV per atom": 0.125}, "PBEsol": {"the residual resistivity, in µΩ·cm": 43.2, "the same from each cell alone, µΩ·cm": [46.5, 45.6, 37.7], "the same from η of 0.2 to 0.6 eV, µΩ·cm": 45.8, "states at the Fermi level, per eV and atom": 0.33, "the perfect crystal's states there": 0.31, "energy over the perfect crystal, eV per atom": 0.131}, "LDA": {"the residual resistivity, in µΩ·cm": 42.1, "the same from each cell alone, µΩ·cm": [45.1, 44.5, 36.8], "the same from η of 0.2 to 0.6 eV, µΩ·cm": 44.7, "states at the Fermi level, per eV and atom": 0.33, "the perfect crystal's states there": 0.31, "energy over the perfect crystal, eV per atom": 0.136}}, "the methods' range, as % of their mean": 14, "each element's rough share of the states at the Fermi level within the atoms' spheres, in r²SCAN, %": {"Cu": 56, "Al": 44}, "the relaxed cells, in PBEsol": {"density, g/cm³": 4.37, "the perfect crystal's density, g/cm³": 4.49, "swelling over the perfect crystal with as many sites, % by volume (unsure by 0.5 points or more)": 2.7, "the largest principal strain of any cell against the perfect crystal, at equal volumes, % (unsure by up to 2 points)": 7.6, "rms move of the atoms from their sites, Å": 1.09, "shortest and typical distance from an atom of the first element to the nearest of the second, Å": {"Cu–Cu": [2.41, 2.51], "Cu–Al": [2.36, 2.47], "Al–Al": [2.55, 2.68]}}, "the first cell": {"vectors, Å": [[-12.508, -5.552, 5.483], [-6.073, 11.469, -4.566], [-2.46, -8.814, -12.666]], "atoms, Å": [["Al", -5.76, 0.81, -11.41], ["Al", -16.63, -3.8, -8.75], ["Al", -16.5, -7.13, -6.28], ["Al", -16.32, -2.49, -6.32], ["Al", -15.05, -1.53, -8.71], ["Al", -12.41, 1.0, -12.29], ["Al", -14.66, -4.97, -10.47], ["Al", -11.72, -2.74, -12.99], ["Al", -10.51, -0.52, -13.89], ["Al", -13.64, -1.21, -11.26], ["Al", -4.62, -7.67, -10.49], ["Al", -10.99, -1.08, -10.92], ["Al", -9.76, 1.32, -11.96], ["Al", -15.12, -9.27, -5.27], ["Al", -14.09, -3.91, -7.52], ["Al", -12.81, -8.39, -4.19], ["Al", -11.89, -8.09, -6.85], ["Al", -12.72, -5.99, -8.7], ["Al", -13.56, -6.25, -6.08], ["Al", -12.41, -2.95, -9.5], ["Al", -9.52, -5.3, -7.04], ["Al", -9.73, -3.54, -11.33], ["Al", -9.37, -2.64, -8.76], ["Al", -7.85, -0.06, -13.47], ["Al", -6.99, -3.37, -10.05], ["Al", -6.52, -2.27, -12.54], ["Al", -8.3, -1.04, -11.01], ["Al", -14.6, 2.59, -8.94], ["Al", -5.26, -7.91, -7.74], ["Al", -8.16, -6.24, -4.59], ["Al", -6.94, -5.67, -8.11], ["Al", -5.61, -6.15, -5.72], ["Al", -4.79, -2.27, -8.95], ["Al", -9.06, 5.48, -11.34], ["Al", -4.4, -5.25, -9.25], ["Al", -17.37, 0.02, -8.15], ["Al", -18.69, -0.59, -5.52], ["Al", -15.09, 0.23, -6.59], ["Al", -11.62, -7.2, -1.96], ["Al", -13.47, -3.85, -4.79], ["Al", -12.75, 0.37, -8.91], ["Al", -12.48, 0.21, -5.89], ["Al", -10.17, 3.05, -9.76], ["Al", -9.68, 0.42, -9.2], ["Al", -10.85, 1.89, -7.18], ["Al", -7.67, 2.64, -10.96], ["Al", -8.1, 2.26, -8.06], ["Al", -13.08, -9.57, -1.82], ["Al", -5.53, 2.97, -9.09], ["Al", -18.77, -2.26, -7.69], ["Al", -13.61, -4.91, -1.44], ["Al", -11.4, -2.13, -5.16], ["Al", -11.49, -3.71, -2.75], ["Al", -8.88, -3.64, -4.03], ["Al", -8.46, -0.02, -6.65], ["Al", -5.69, -5.26, -3.17], ["Al", -6.72, -2.14, -7.0], ["Al", -8.12, -1.11, -4.26], ["Al", -6.84, -0.14, -8.99], ["Al", -4.03, -0.71, -6.62], ["Al", -5.8, 1.32, -6.85], ["Al", -5.49, -2.93, -4.56], ["Al", -9.71, 4.42, -7.25], ["Al", -2.98, -3.11, -5.83], ["Al", -4.18, 0.46, -9.02], ["Al", -5.52, 5.96, -6.11], ["Al", -12.97, -7.63, 0.26], ["Al", -16.0, -0.65, -2.21], ["Al", -16.94, 1.61, -4.8], ["Al", -17.95, 2.34, -2.38], ["Al", -15.15, 3.85, -5.88], ["Al", -15.23, 2.92, -3.17], ["Al", -7.94, -4.81, -1.73], ["Al", -12.85, 2.42, -4.33], ["Al", -12.51, 4.26, -6.14], ["Al", -14.07, 5.52, -3.82], ["Al", -15.72, -3.39, -1.37], ["Al", -14.73, -2.73, 1.76], ["Al", -13.83, 1.0, -1.5], ["Al", -12.47, -2.72, -0.15], ["Al", -13.53, -1.92, -2.55], ["Al", -11.36, -0.16, -0.92], ["Al", -10.53, 4.15, -4.32], ["Al", -10.13, 0.66, -4.57], ["Al", -11.11, 2.05, -2.42], ["Al", -8.48, 2.52, -3.07], ["Al", -7.75, 4.71, -4.94], ["Al", -12.96, -4.89, 1.29], ["Al", -11.6, -5.22, 4.11], ["Al", -16.93, 4.95, -2.8], ["Al", -10.63, -5.08, -0.44], ["Al", -11.97, -2.79, 2.77], ["Al", -9.74, -2.58, -0.82], ["Al", -9.13, -3.47, 1.74], ["Al", -8.71, -0.03, -1.7], ["Al", -6.07, -1.1, -0.65], ["Al", -4.58, 3.69, -4.94], ["Al", -4.38, 1.09, -4.26], ["Al", -3.32, -1.81, -1.03], ["Al", -2.57, 0.49, -2.41], ["Al", -0.84, -1.46, -2.55], ["Al", -1.42, -0.17, 0.0], ["Al", -15.83, 2.96, -0.6], ["Al", -17.9, -5.62, -10.64], ["Al", -15.01, 5.73, -1.22], ["Al", -12.93, 3.96, -1.84], ["Al", -11.68, 6.24, -2.61], ["Al", -9.42, 6.88, -5.76], ["Al", -13.04, -0.53, 1.51], ["Al", -14.6, -8.64, -7.85], ["Al", -12.5, -9.37, -9.26], ["Al", -9.36, 0.86, 1.24], ["Al", -12.08, -5.08, -11.54], ["Al", -8.89, 6.27, -3.02], ["Al", -6.98, 1.61, -0.27], ["Al", -5.84, 3.0, -2.47], ["Al", -6.31, 6.82, -3.78], ["Al", -8.89, -2.73, -13.92], ["Al", -5.48, 9.43, -4.28], ["Al", -3.78, 4.59, -2.15], ["Al", -15.89, 0.57, 0.92], ["Al", -12.22, -11.99, -8.26], ["Al", -16.47, -0.4, -10.75], ["Al", -10.45, -7.26, -8.85], ["Al", -15.57, -1.29, -13.19], ["Al", -6.31, -2.05, 2.14], ["Al", -10.08, -9.99, -8.22], ["Al", -7.84, -8.35, -8.61], ["Al", -7.69, -4.94, -12.61], ["Al", -12.07, 1.32, -15.12], ["Al", -7.15, -8.0, -11.56], ["Al", -8.69, -5.99, -10.34], ["Al", -5.36, -6.55, -13.13], ["Al", -16.74, -7.79, -9.3], ["Al", -15.08, -11.57, -7.22], ["Al", -4.82, -4.2, -12.03], ["Al", -20.39, -1.97, -10.07], ["Al", -12.88, -10.61, -6.02], ["Al", -18.01, -2.81, -11.21], ["Al", -14.08, -11.33, -3.69], ["Cu", -17.82, -5.88, -8.1], ["Cu", -15.22, -6.04, -8.21], ["Cu", -15.58, -2.67, -10.81], ["Cu", -14.46, 1.2, -10.93], ["Cu", -9.32, 1.58, -14.79], ["Cu", -2.81, -3.71, -8.29], ["Cu", -15.07, -6.95, -4.21], ["Cu", -10.65, -4.8, -9.4], ["Cu", -11.42, -3.64, -7.27], ["Cu", -9.35, -7.87, -6.63], ["Cu", -16.58, 2.2, -7.28], ["Cu", -7.35, -4.33, -6.01], ["Cu", -5.01, -4.07, -7.0], ["Cu", -10.59, -7.22, -4.55], ["Cu", -10.73, -9.6, -5.28], ["Cu", -13.99, -1.47, -4.95], ["Cu", -15.58, -2.95, -3.84], ["Cu", -13.47, 2.17, -6.87], ["Cu", -13.09, -1.7, -7.3], ["Cu", -14.58, 0.69, -3.95], ["Cu", -10.75, -0.94, -7.44], ["Cu", -7.97, 4.41, -9.25], ["Cu", -12.75, -5.9, -3.68], ["Cu", -9.93, -5.62, -2.85], ["Cu", -11.05, -4.73, -5.05], ["Cu", -9.2, -2.64, -6.3], ["Cu", -6.04, -0.47, -5.19], ["Cu", -16.41, -0.78, -4.65], ["Cu", -15.63, -4.84, -5.77], ["Cu", -12.23, 3.67, -8.49], ["Cu", -11.73, 6.26, -5.1], ["Cu", -9.7, 6.34, -9.05], ["Cu", -5.31, -3.16, -1.93], ["Cu", -2.77, -3.03, -3.27], ["Cu", -7.26, 6.91, -9.56], ["Cu", -14.17, -7.22, -1.94], ["Cu", -2.48, -0.79, -4.68], ["Cu", -5.67, 5.43, -8.51], ["Cu", -14.6, -1.32, -0.3], ["Cu", -12.22, 0.05, -3.39], ["Cu", -10.27, -1.49, -2.99], ["Cu", -8.96, 2.58, -5.67], ["Cu", -7.78, 5.99, -7.3], ["Cu", -6.65, 2.26, -4.71], ["Cu", -6.46, 3.71, -6.81], ["Cu", -10.72, -1.37, 1.16], ["Cu", -7.14, -3.39, 0.15], ["Cu", -7.7, -2.31, -2.15], ["Cu", -8.24, -1.29, 0.67], ["Cu", -6.61, 0.48, -2.88], ["Cu", -4.54, -1.08, -3.08], ["Cu", -4.76, 0.89, -1.37], ["Cu", -8.0, 8.74, -3.74], ["Cu", -7.08, 7.96, -5.9], ["Cu", -13.73, 1.79, 0.93], ["Cu", -13.89, 4.28, 0.42], ["Cu", -14.07, -3.46, -12.64], ["Cu", -10.61, 8.21, -3.88], ["Cu", -10.18, 4.29, -1.82], ["Cu", -13.09, -0.77, -13.94], ["Cu", -11.66, 2.63, -0.02], ["Cu", -14.11, -7.45, -10.25], ["Cu", -9.35, 2.15, -0.77], ["Cu", -7.71, 4.02, -0.95], ["Cu", -6.78, -1.83, -15.01], ["Cu", -9.41, -8.46, -10.65], ["Cu", -6.26, -5.76, -10.69], ["Cu", -16.39, -10.3, -8.87], ["Cu", -8.97, 3.64, -13.2], ["Cu", -19.15, -3.99, -9.36]]}, "notes_on_the_results": {"doubts": ["In the relaxation up to 87% of a cell's atoms on sites moved by over 0.6 Å, so the lattice has partly rebuilt itself, and the name says only how it began.", "A cell changed its shape by 8%, which a film's surroundings might not allow."]}, "run_times": ["relaxations with the learned potential PET-MAD, and not DFT, 4 runs (210 atoms): 43 to 1,203 s each on 4 vCPUs (AMD EPYC, Intel Xeon).", "PBEsol relaxation, in VASP, 6 runs (210 atoms): 405 to 4,269 s each on 32 vCPUs (AMD EPYC, Intel Xeon).", "r²SCAN single point with optical matrix elements, in VASP, 6 runs (210 atoms): 1,344 to 3,604 s each on 32 vCPUs (AMD EPYC, Intel Xeon).", "PBEsol single point with optical matrix elements, in VASP, 6 runs (210 atoms): 981 to 2,318 s each on 32 vCPUs (AMD EPYC, Intel Xeon).", "LDA single point with optical matrix elements, in VASP, 6 runs (210 atoms): 1,351 to 2,592 s each on 32 vCPUs (AMD EPYC)."]}